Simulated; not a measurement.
{"formula": "YTiSbO6", "space_group": "P-31c", "property": "phonon spectrum", "method": {"name": "harmonic phonons by finite displacements in r²SCAN", "program": "The DFT code for the forces and phonopy 4.13 for the interpolation, with our own scripts for the force constants and sums", "known_error": "In our tests of r²SCAN on insulators without moments, the highest optical frequency at Γ, without any longitudinal shift, was typically 1.3% from the measured one (91 crystals) and the entropy at 298 K 1.2% (62), with nine in ten within about 6 and 4%, but one soft polar mode was 30% too low."}, "notes": ["The force constants are from frozen waves at 4 distinct wavevectors, on a superlattice that is at least 10 Å across.", "The LO–TO splitting is from Born charges and ε∞ found by perturbation theory with r²SCAN.", "The optical frequencies at Γ are without the shift of the longitudinal modes.", "The sums over the modes are given whether or not the crystal survives to each temperature, and leave out anharmonicity and thermal expansion.", "An instability between the calculated wavevectors could be missed, as could a weak one to a uniform strain.", "The Debye temperature is that of a Debye spectrum with the same mean frequency, and can lie far from the usual one, which rests on the sound waves.", "The dispersion's lines are in the reciprocal axes of the conventional cell, and run from Γ up to the wave that doubles the primitive cell. A point with * is interpolated, which is least sure for the lowest branches, and can make a real mode imaginary. At ζ = 0 the longitudinal modes have their shift for that direction.", "The values leave out spin–orbit coupling.", "The remaining notes are on the crystal's structure and ground state.", "In a wide-gap oxide of Ti, V, Nb, Ta, Mo or W, the gap in r²SCAN is typically 0 to 15% below the measured edge of absorption, by our tests."], "structure": {"cell": {"a": 5.17, "c": 9.718}, "sites": [["Y", "2b", 0, 0, 0], ["Ti", "2c", "1/3", "2/3", 0.25], ["Sb", "2d", "2/3", "1/3", 0.25], ["O", "12i", 0.002, 0.3626, 0.1392]], "relaxed_in": "r²SCAN", "starting_structure": "a calculated one from the Alexandria database"}, "values": {"has_imaginary_modes": false, "highest_frequency_cm-1": 731, "optical_frequencies_at_gamma_cm-1": [109, 109, 121, 122, 137, 137, 156, 174, 175, 175, 210, 210, 231, 254, 254, 294, 294, 296, 311, 311, 328, 331, 359, 359, 359, 359, 371, 421, 421, 447, 447, 471, 471, 483, 485, 485, 524, 524, 528, 543, 543, 574, 633, 633, 643, 643, 649, 655, 688, 689, 724], "highest_longitudinal_frequency_at_gamma_cm-1": 731, "frequencies_at_zone_boundary_cm-1": {"M": [53, 93, 96, 102, 126, 136, 137, 140, 155, 159, 175, 187, 200, 221, 224, 232, 243, 259, 263, 289, 290, 307, 310, 312, 316, 317, 361, 364, 384, 403, 430, 432, 459, 465, 469, 473, 497, 507, 521, 536, 558, 565, 577, 579, 588, 592, 621, 629, 674, 675, 685, 689, 695, 704], "A": [65, 65, 65, 65, 96, 96, 137, 137, 163, 163, 163, 163, 229, 229, 230, 230, 230, 230, 304, 304, 304, 304, 311, 311, 359, 359, 359, 359, 360, 360, 432, 432, 432, 432, 480, 480, 480, 480, 533, 533, 533, 533, 533, 533, 639, 639, 639, 639, 652, 652, 688, 688, 724, 724], "L": [90, 90, 96, 96, 117, 117, 145, 145, 164, 164, 174, 174, 207, 207, 223, 223, 261, 261, 276, 276, 300, 300, 305, 305, 319, 319, 364, 364, 394, 394, 430, 430, 462, 462, 471, 471, 511, 511, 530, 530, 544, 544, 576, 576, 596, 596, 630, 630, 675, 675, 688, 688, 695, 695]}, "dispersion_cm-1": {"(ζ, 0, 0)": {"ζ = 0": [0, 0, 0, 109, 109, 121, 122, 137, 139, 156, 174, 175, 191, 210, 211, 231, 254, 254, 294, 296, 311, 311, 328, 331, 343, 359, 359, 359, 371, 371, 421, 447, 447, 458, 471, 483, 485, 485, 516, 524, 528, 543, 543, 574, 621, 633, 643, 643, 649, 655, 688, 689, 724, 731], "ζ = 1/4*": [58, 77, 86, 105, 116, 120, 134, 142, 146, 165, 166, 168, 186, 209, 216, 225, 239, 258, 283, 296, 307, 308, 318, 327, 339, 348, 361, 365, 375, 389, 424, 434, 449, 468, 468, 478, 493, 504, 509, 528, 539, 553, 555, 575, 608, 619, 633, 637, 665, 666, 686, 688, 703, 722], "ζ = 1/2": [53, 93, 96, 102, 126, 136, 137, 140, 155, 159, 175, 187, 200, 221, 224, 232, 243, 259, 263, 289, 290, 307, 310, 312, 316, 317, 361, 364, 384, 403, 430, 432, 459, 465, 469, 473, 497, 507, 521, 536, 558, 565, 577, 579, 588, 592, 621, 629, 674, 675, 685, 689, 695, 704]}, "(ζ, ζ, 0)": {"ζ = 0": [0, 0, 0, 109, 109, 121, 122, 137, 139, 156, 174, 175, 191, 210, 211, 231, 254, 254, 294, 296, 311, 311, 328, 331, 343, 359, 359, 359, 371, 371, 421, 447, 447, 458, 471, 483, 485, 485, 516, 524, 528, 543, 543, 574, 621, 633, 643, 643, 649, 655, 688, 689, 724, 731], "ζ = 1/3*": [88, 88, 115, 115, 124, 128, 136, 136, 158, 165, 165, 167, 217, 226, 226, 230, 248, 248, 273, 273, 299, 299, 310, 310, 328, 328, 345, 357, 392, 401, 425, 432, 447, 447, 481, 490, 498, 498, 541, 541, 557, 568, 568, 578, 578, 580, 627, 627, 678, 678, 688, 691, 691, 695], "ζ = 1/2": [53, 93, 96, 102, 126, 136, 137, 140, 155, 159, 175, 187, 200, 221, 224, 232, 243, 259, 263, 289, 290, 307, 310, 312, 316, 317, 361, 364, 384, 403, 430, 432, 459, 465, 469, 473, 497, 507, 521, 536, 558, 565, 577, 579, 588, 592, 621, 629, 674, 675, 685, 689, 695, 704]}, "(0, 0, ζ)": {"ζ = 0": [0, 0, 0, 109, 109, 122, 137, 137, 139, 156, 175, 175, 210, 210, 216, 231, 254, 254, 294, 294, 311, 311, 316, 328, 331, 359, 359, 359, 359, 371, 421, 421, 447, 447, 471, 471, 485, 485, 524, 524, 528, 538, 543, 543, 633, 633, 643, 643, 649, 655, 688, 689, 724, 725], "ζ = 1/4*": [34, 34, 51, 93, 93, 120, 138, 145, 149, 149, 172, 172, 216, 216, 220, 233, 246, 246, 297, 297, 309, 309, 314, 315, 347, 359, 359, 359, 359, 368, 424, 424, 442, 442, 474, 474, 484, 484, 526, 526, 530, 536, 540, 540, 635, 635, 642, 642, 650, 654, 688, 689, 724, 725], "ζ = 1/2": [65, 65, 65, 65, 96, 96, 137, 137, 163, 163, 163, 163, 229, 229, 230, 230, 230, 230, 304, 304, 304, 304, 311, 311, 359, 359, 359, 359, 360, 360, 432, 432, 432, 432, 480, 480, 480, 480, 533, 533, 533, 533, 533, 533, 639, 639, 639, 639, 652, 652, 688, 688, 724, 724]}}, "density_of_states": {"bin_width_cm-1": 40, "percent_of_modes": [0, 2, 7, 8, 6, 6, 5, 9, 6, 5, 4, 7, 5, 7, 5, 6, 4, 7, 0]}, "mean_frequency_cm-1": 379, "mean_frequency_by_element_cm-1": {"Y": 163, "Ti": 308, "Sb": 235, "O": 451}, "debye_temperature_of_the_mean_frequency_K": 727, "widest_gap_cm-1": 15, "branch_groups": [{"branches": 30, "range_cm-1": [0, 406], "kinetic_energy_percent": {"O": 47, "Y": 20, "Sb": 17, "Ti": 16}}, {"branches": 18, "range_cm-1": [421, 643], "kinetic_energy_percent": {"O": 90}}, {"branches": 6, "range_cm-1": [649, 731], "kinetic_energy_percent": {"O": 93}}], "zero_point_energy_meV_per_atom": 70.4, "vibrational_free_energy_meV_per_atom": {"50 K": 70, "100 K": 69, "200 K": 61, "298 K": 46, "600 K": -34, "1000 K": -196}, "vibrational_entropy_J_per_K_mol_atoms": {"50 K": 1.0, "100 K": 4.0, "200 K": 11.2, "298 K": 17.8, "600 K": 32.6, "1000 K": 44.7}, "isochoric_heat_capacity_J_per_K_mol_atoms": {"50 K": 2.4, "100 K": 6.9, "200 K": 14.3, "298 K": 18.5, "600 K": 23.0, "1000 K": 24.2}, "isochoric_specific_heat_at_298_K_J_per_g_K": 0.471, "mean_on_site_force_constant_N_per_m": {"Y": 172, "Ti": 336, "Sb": 603, "O": 218}, "rms_displacement_along_one_axis_at_298_K_Å": {"Y": 0.072, "Ti": 0.071, "Sb": 0.06, "O": 0.078}, "rms_displacement_along_one_axis_at_0_K_Å": {"Y": 0.037, "Ti": 0.04, "Sb": 0.03, "O": 0.054}, "rms_displacement_by_axis_at_298_K_Å": {"Y": {"c": 0.063, "perpendicular to c": 0.076}, "Ti": {"c": 0.086, "perpendicular to c": 0.062}, "Sb": {"c": 0.068, "perpendicular to c": 0.056}, "O": {"c": 0.08, "perpendicular to c": 0.076}}}, "ground_state": {"method": "r²SCAN", "program": "dft", "energy_above_hull_meV_per_atom": 20, "magnetic_order": "none"}, "notes_on_the_results": {"notes": ["The zone's boundary is listed only where a wave doubles the cell. The softest mode there has 55% of its kinetic energy on Y, 18% on Sb, 17% on Ti and 11% on O. Y moves furthest."]}, "run_times": {"this_property": ["r²SCAN single point (18 atoms, 96 k-points): 17 s on 4 vCPUs (AMD EPYC).", "r²SCAN single point, 47 runs: from 10 s (18 atoms, 96 k-points) to 32 s (36 atoms, 48 k-points) on 16 vCPUs (AMD EPYC), summing to 16 min.", "r²SCAN DFPT permittivity and Born charges with their ground state (18 atoms, 48 k-points, further k-points of its own for the field's response): 14 s on 16 vCPUs (AMD EPYC).", "phonopy, phonon spectrum and thermal properties from given force constants (18 atoms): 5 s on 4 vCPUs (AMD EPYC).", "phonopy, phonon density of states from given force constants (18 atoms): 4 s on 4 vCPUs (AMD EPYC).", "phonopy, phonon dispersion from given force constants (18 atoms): 2 s on 4 vCPUs (AMD EPYC).", "Together these used 4.4 vCPU-hours."]}}